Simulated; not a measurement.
{"formula": "AgCrHfSe4", "space_group": "Imma", "property": "electronic permittivity and Born charges", "method": {"name": "HSE06 perturbation theory, with the ions held, on the structure from r²SCAN, in its magnetic order", "program": "dft", "known_error": "In our tests of HSE06 on 15 magnetic insulators, beside four in which it gave no value or didn't finish, the electronic permittivity was typically 6% from the measured one, and no crystal's mean error was much over 10%, except in two compounds of Eu, whose values were 20 and 51% too high."}, "notes": ["The structure's stability wasn't tested in HSE06.", "The values leave out spin–orbit coupling.", "The remaining notes are on the crystal's structure and ground state.", "With spin–orbit coupling a gap in r²SCAN is usually too narrow, so it needn't be nearer the real one than the gap without.", "r²SCAN can choose the wrong magnetic order, or give one to a crystal that really has none."], "caution": "Some of these results are doubtful; see the notes after them.", "values": {"electronic_permittivity": null, "refractive_index": null, "principal_refractive_indices": null, "birefringence": null, "reflectance_below_the_gap": null, "electronic_polarisability_Å3_per_formula_unit": null, "electronic_permittivity_tensor": null, "born_charges_e": null}, "structure": {"cell": {"a": 7.758, "b": 7.788, "c": 10.927}, "sites": [["Ag", "4e", 0, 0.25, 0.6349], ["Cr", "4c", 0.25, 0.25, 0.25], ["Hf", "4a", 0, 0, 0], ["Se", "8h", 0, 0.0323, 0.2433], ["Se", "8i", 0.2365, 0.25, 0.0128]], "relaxed_in": "r²SCAN", "starting_structure": "a calculated one, made by putting other elements into a structure from the Materials Project or the Crystallography Open Database and relaxing it with the learned potential PET-OMat"}, "ground_state": {"method": "r²SCAN", "program": "dft", "energy_above_hull_meV_per_atom": 10, "magnetic_order": "antiferromagnetic"}, "notes_on_the_results": {"notes": ["The numbers that follow are only as calculated, and are too unsure to count as results. The response to a field didn't converge with the k-points of our usual mesh, and a run on a finer one gave no result.", "Electronic permittivity ε∞, with the ions held: 8.82 along a, 8.92 along b and 8.68 along c, with a mean of 8.81. Well below the gap and above the vibrations, the mean gives a refractive index of 2.968, and the birefringence is 0.039.", "Born charges in e, as means over directions: Ag +1.14, Cr +2.07 (principal values +1.02, +1.15 and +4.05), Hf +5.60 (principal values +3.86, +4.14 and +8.81), Se1 −1.98 (principal values −2.61, −2.05 and −1.27), Se2 −2.43 (principal values −3.05, −2.58 and −1.65).", "Where the gap without exact exchange is narrow or closed, as it is here, HSE06's electronic permittivity can be far off.", "The remaining notes are on the crystal's structure and ground state.", "The ground state's band edges weren't searched for again with spin–orbit coupling, so its gap with that may be too wide.", "Without a U, the gap in r²SCAN of a compound with moments on an open d shell can be several times too narrow."]}, "run_times": {"this_property": ["HSE06 single point (28 atoms, 18 k-points, spin-polarised): 1.9 min on 16 vCPUs (AMD EPYC).", "HSE06 DFPT permittivity and Born charges with their ground state (28 atoms, 18 k-points, spin-polarised): 7.2 h on 32 vCPUs (AMD EPYC).", "PBEsol+U single point, 6 runs (28 atoms, 3×3×3 k-mesh, spin-polarised): 36 s to 2.2 min each on 4 vCPUs, summing to 9.5 min.", "PBEsol+U single point (28 atoms, 72 k-points, spin-polarised): 69 s on 16 vCPUs (Intel Xeon).", "PBEsol+U search for the lowest filling of the orbitals (28 atoms, 4 k-points, spin-polarised, light settings): 25 s on 4 vCPUs (AMD EPYC).", "PBEsol+U single point with band energies, 2 runs (28 atoms, 72 k-points, spin-polarised): 45 s (bands at 32 k-points) and 76 s (bands at 73 k-points) on 16 vCPUs.", "HSE06 DFPT permittivity and Born charges with their ground state, unfinished (28 atoms, 64 k-points, spin-polarised): 12 h on 32 vCPUs (Intel Xeon).", "Together these used 627 vCPU-hours."]}}